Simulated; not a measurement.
{"film": "amorphous InGaZnO₄", "defect": "an oxygen vacancy", "series": "Oxygen vacancies in amorphous InGaZnO₄, from site to site", "method": "Plane-wave PAW DFT in our DFT code, at the one k-point (¼, ¼, ¼) and at the film's own fixed lattice. r²SCAN found the structures, with the middle of a smooth cutoff at 330 eV in the searches and then at 540 eV. HSE06, DD-PBE0 and HISS are single points at those structures, at 510 eV. DD-PBE0 has 1/ε∞ = 0.276 of exact exchange, by the film's calculated ε∞, and HISS is a double range-separated hybrid. An even number of electrons was relaxed without spin, and then tested for a lower magnetic state in r²SCAN, but in the hybrids only at saddles with a narrow gap. \"HSE06, relaxed\" is no single point, but has each structure converged again in HSE06. At each charge DFT relaxed starting structures about the site, and for a full shell that stayed there a learned potential proposed more. The lowest form at the site was taken, which needn't be the lowest in the cell. Where hops were searched, it then settled, step by step, into any lower minimum that it reaches with its electrons kept, either over less than 0.2 eV or, if that minimum is no hop away, by a way no higher than its lowest hop. Values are for the settled form unless they say otherwise. A vacancy lies at that O site of the perfect film which is left over when all O are matched to those by the least movement, so it can move while trapped electrons stay on some of the same metals. An ionised one often settles at another site, and its main level then includes that move. Annealing, which wasn't done, would let an ionised one find lower sites and the glass close up further about it, and so raise its levels. A formation energy has the Fermi level at the conduction edge, counts O from ½O₂ and H from ½H₂ at rest, and has Kumagai and Oba's correction for a charge's images. A level (q/q′) is the Fermi level at which those charges tie. Levels are counted from the same method's conduction edge in the perfect cell, with its atoms at rest, so a negative one is in the gap and a positive one in the band. That edge is at Γ, from a 2×2×2 mesh. Electrons that spread over more than a quarter of the atoms are the band's, and give no value. Atoms' shares and charges, lengths and harmonic wavenumbers are r²SCAN's. A free energy adds the ideal gas and three modes for each atom that comes or goes, and no other change in the film's vibrations or edges. To see whether the glass itself had relaxed, each full shell's form was undone, with any missing O put back in the best of up to 25 holes. A form one hop away wasn't, and may include such a gain. It's the end of one of the lowest few hops, and others may end lower. In, Ga and Zn count as bonded to O within 2.65, 2.35 and 2.5 Å, and to H within 2.45, 2.2 and 2.25. A bond to O is broken or made if it passes that by 0.15 Å on both sides. Coordinates are in Å from the O, the vacant site, the H or the middle of two H.", "film's_making": "The film is modelled by 8 cubic, periodic and stoichiometric cells of 168 atoms, with no surface and no hydrogen of their own. A learned potential cooled each from a melt, at 10 K/ps from 1,900 to 700 K, at no pressure. r²SCAN relaxed the cells to zero pressure, though a cube keeps a shear stress of about 1 GPa, and aged them: it put a vacancy (neutral, and +2) or a proton at each O, or a hydride beside each metal atom, relaxed, undid that and relaxed again, and kept any form that was over 0.04 eV lower with no O–O or metal–metal bond. A wider search can still find lower ones. A sputtered or ALD film isn't made so, and its structure may differ.", "known_errors": "At 34 sites r²SCAN's search was repeated with twice the effort and another seed. Of their 60 forms, 49 kept their energy within 0.05 eV. Seven came out lower, by up to 0.4 eV (about 30% of r²SCAN's gap), and four higher, by up to 0.75. Forms in five compositions were relaxed again in cells eight times as large, in r²SCAN at the lower cutoff and with no new search. Some bare vacancies then gave their electrons to the band, and fell by 0.4 to 1.5 eV (30% of r²SCAN's gap or more), so the small cell can hold forms that a film wouldn't. They were all three neutral ones whose filled level lay within 0.3 eV of the conduction edge, three of 13 from there to 0.7, and seven of nine at +1 within 0.6, but none of 13 deeper forms. With electrons kept at the defect, 39 levels moved by 0.05 eV (root mean square; 4% of that gap), and 81 formation energies by 0.06, but 20 others, in which more than five atoms move over 0.5 Å, by 0.18 (15%). At the same structures, 16 r²SCAN levels differed in VASP by 0.04 eV, and 40 formation energies by 0.07 (root mean squares; 3 and 5% of the gap). From each method's conduction edge, 29 levels lay on average 0.57 eV higher in r²SCAN than in the RPA with G₀W₀'s edge, and 0.40 higher in HSE06 (19 and 14% of G₀W₀'s gap). DD-PBE0's and HISS's differed from the RPA's by 2 and 5% of it (root mean squares), though their gaps are 17% wider. Where the ionised vacancy barely stays at its site, how far it settles depends on the search. ", "lab_check": "We found no measured thermodynamic level or formation energy of this defect in an amorphous film, so those and their trends with composition are unchecked. In crystalline ZnO, each method makes the vacancy deep, with no stable +1 charge, as is observed. Its filled level's depth there was 32% (1.0 eV) less than its absorption peak's energy in HSE06, which misses our bar of 0.8 eV, and 9 to 11% less in DD-PBE0 and HISS. With no bar set, 53 neutral vacancies' filled levels in amorphous InGaZnO₄ were compared with the mean optical depths of states in two sorts of transistor, which were put down to vacancies only by comparison with DFT. On average HSE06's were 17 and 31% too shallow, DD-PBE0's 36 and 13% too deep, and HISS's within 15%. HSE06's gap of amorphous InGaZnO₄ is 21% under measured ones, and DD-PBE0's and HISS's are 8 to 9% over.", "cell": {"atoms": "In24 Ga24 Zn24 O96", "side_Å": 12.85, "film's_density_g/cm³": 5.84}, "site": "cell 7, site 140 (In2Ga), an O that was chosen at random, apart from its cell's others", "that_O_in_the_perfect_film": {"its_metals_(and_how_many_O_each_has)": "Ga at 1.82 Å (4 O), In at 2.10 Å (4 O), In at 2.11 Å (6 O)", "Bader_charge_e": -1.29, "electron's_potential_energy_over_the_mean_at_O_eV": 0.31, "atoms_within_3.5_Å_xyz": "O 0.00 0.00 0.00; Ga 1.67 -0.50 0.54; In -0.77 1.47 -1.29; In -1.28 -1.18 1.19; O 1.02 -1.90 1.67; O -2.08 2.13 0.19; O -1.85 -2.29 -0.55; O 2.85 -0.96 -0.80; O 2.70 0.64 1.54; O 1.31 2.86 0.66; O 0.94 2.35 -2.02; O -1.34 0.38 -2.95; O -1.05 -0.43 3.12"}, "cell's_gap_eV": {"r²SCAN": 1.25, "HSE06": 2.35, "DD-PBE0": 3.3, "HISS": 3.25, "HSE06, relaxed": 2.42}, "calculated_static_permittivity_in_the_correction": 13.1, "charges": [{"charge": "+2", "starting_structures": "27, of which 3 went to another place or bonding", "film's_change": {"furthest_move": "O by 1.53 Å", "move_over_0.5_Å": "1 O, 1 Ga, 2 In and 1 Zn", "bonds_broken": "1 In–O and 1 Zn–O", "bonds_made": "3 In–O and 1 Ga–O"}, "atoms_within_3.5_Å_xyz": "In -1.34 -1.35 1.32; O 0.77 -1.94 1.39; O -1.74 -2.25 -0.52; O -2.02 2.10 0.13; Ga 2.41 -1.03 1.30; In -1.14 2.17 -1.79; O 0.92 2.29 -2.04; O 2.63 0.71 1.70; O 2.98 -1.12 -0.47; O 1.32 2.88 0.69; O -1.38 0.45 -2.92; O -1.19 -0.30 3.07", "formation_energy_eV": {"r²SCAN": 3.46, "HSE06": 3.79, "DD-PBE0": 4.64, "HISS": 4.94, "HSE06, relaxed": 3.88}, "of_which_the_images'_correction_in_r²SCAN_eV": 0.38, "a_lower_form_one_hop_away": {"hop": "the vacancy moves", "barrier_in_r²SCAN_eV": 0.66, "formation_energy_eV": {"r²SCAN": 2.45, "HSE06": 2.67, "DD-PBE0": 3.51, "HISS": 3.67, "HSE06, relaxed": 2.74}}}, {"charge": "+1", "starting_structures": "3, of which 1 gave electrons to the conduction band", "trapped_electrons": {"of_the_highest_filled_level": "Ga with 3 O has 32% (and gains 0.47 e), In with 5 O has 10% (and gains 0.17 e)", "closest_of_those_metals": "Ga–In at 3.11 Å, against 3.09 in the perfect film"}, "film's_change": {"furthest_move": "In by 0.93 Å", "move_over_0.5_Å": "1 In", "bonds_made": "2 In–O"}, "trapped_electrons'_Kohn–Sham_level_eV": {"r²SCAN": -0.55, "HSE06": -1.03, "DD-PBE0": -1.88, "HISS": -1.56, "HSE06, relaxed": -1.08}, "formation_energy_eV": {"r²SCAN": 3.83, "HSE06": 3.96, "DD-PBE0": 4.41, "HISS": 4.75, "HSE06, relaxed": 4.0}, "of_which_the_images'_correction_in_r²SCAN_eV": 0.12}, {"charge": "0", "starting_structures": "28", "trapped_electrons": {"of_the_highest_filled_level": "Ga with 3 O has 15% (and gains 0.59 e), In with 3 O has 13% (and gains 0.56 e)", "closest_of_those_metals": "Ga–In at 2.73 Å, against 3.63 in the perfect film"}, "film's_change": {"furthest_move": "In by 0.79 Å", "move_over_0.5_Å": "1 In and 1 Zn", "bonds_broken": "1 Zn–O"}, "atoms_within_3.5_Å_xyz": "In -0.23 1.14 -0.80; Ga 1.58 -0.45 0.49; In -1.31 -1.26 1.25; O 0.92 -1.89 1.58; O -1.08 0.34 -2.59; O -1.95 2.06 0.15; O -1.78 -2.25 -0.54; O 2.83 -0.99 -0.77; O 2.66 0.62 1.54; O 1.25 2.81 0.64; O 1.03 2.32 -1.97; O -1.05 -0.43 3.11", "trapped_electrons'_Kohn–Sham_level_eV": {"r²SCAN": -1.19, "HSE06": -1.91, "DD-PBE0": -2.79, "HISS": -2.55, "HSE06, relaxed": -1.92}, "formation_energy_eV": {"r²SCAN": 3.72, "HSE06": 3.52, "DD-PBE0": 3.58, "HISS": 3.92, "HSE06, relaxed": 3.53}, "a_lower_form_one_hop_away": {"hop": "the vacancy moves", "barrier_in_r²SCAN_eV": 2.14, "formation_energy_eV": {"r²SCAN": 3.07, "HSE06": 2.87, "DD-PBE0": 2.92, "HISS": 3.22, "HSE06, relaxed": 2.87}}}], "level_(+2/0)_from_the_conduction_edge_eV": {"r²SCAN": 0.13, "HSE06": -0.13, "DD-PBE0": -0.53, "HISS": -0.51, "HSE06, relaxed": -0.18}, "that_level_with_the_lower_forms_one_hop_away_eV": {"r²SCAN": 0.31, "HSE06": 0.1, "DD-PBE0": -0.29, "HISS": -0.22, "HSE06, relaxed": 0.07}, "stable_charge_at_the_conduction_edge,_before_any_hop": {"r²SCAN": "+2", "HSE06": "0", "DD-PBE0": "0", "HISS": "0", "HSE06, relaxed": "0"}, "those_methods_agree_on_it": false, "levels_with_every_charge_at_the_chosen_site_eV": {"(+2/+1)": {"r²SCAN": 0.37, "HSE06": 0.17, "DD-PBE0": -0.23, "HISS": -0.19, "HSE06, relaxed": 0.12}, "(+1/0)": {"r²SCAN": -0.11, "HSE06": -0.43, "DD-PBE0": -0.84, "HISS": -0.84, "HSE06, relaxed": -0.47}}, "correlation_energy_U_there,_the_second_electron's_level_less_the_first's_eV": {"r²SCAN": -0.48, "HSE06": -0.6, "DD-PBE0": -0.61, "HISS": -0.65, "HSE06, relaxed": -0.59}, "notes": ["At charge +1, in r²SCAN, the highest filled level lies over the conduction edge or within 0.6 eV of it, so in a larger cell the band may take its electrons.", "In HSE06 and relaxed HSE06, the other charge is the stable one after that hop."], "note_on_the_runs": "A run of rough relaxations has up to four, with the time of all and the steps of the longest.", "run_times": ["rough r²SCAN relaxations of a search, in our DFT code, 26 runs (167 to 168 atoms): 43 to 556 s each on 8 vCPUs (AMD EPYC).", "relaxations with a learned potential, and not DFT, 2 runs (167 atoms): 7 to 8 s each on one shared H100.", "r²SCAN relaxation and single point, in our DFT code, 3 runs (167 atoms): 212 to 290 s each on 8 vCPUs (AMD EPYC).", "single points in HSE06, DD-PBE0, HISS, with the search for lower states, in our DFT code, 3 runs (167 to 168 atoms): 37 to 43 s each on one H200.", "HSE06 relaxation and single point, in our DFT code, 3 runs (167 to 168 atoms): 20 to 26 s each on one H200.", "rough r²SCAN relaxations of a search, in our DFT code (167 atoms): 196 s on 4 vCPUs (Intel Xeon).", "single points in HSE06, DD-PBE0, HISS, with the search for lower states, in our DFT code (167 atoms): 119 s on one H100.", "HSE06 relaxation and single point, in our DFT code (167 atoms): 47 s on one H100.", "the molecule O₂ in each method, in our DFT code (2 atoms): 231 s on 8 vCPUs (AMD EPYC).", "r²SCAN force constants by finite differences, in our DFT code (168 atoms): 237 s on 8 vCPUs (AMD EPYC).", "r²SCAN relaxation and single point, in our DFT code (168 atoms): 13 s on one H200.", "single points in r²SCAN, HSE06, DD-PBE0, HISS, with the search for lower states, in our DFT code (168 atoms): 134 s on one H200.", "single points in HSE06, with the search for lower states, in our DFT code (168 atoms): 43 s on one H200."]}